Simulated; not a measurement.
{"formula": "K2PbCl2F2", "space_group": "I4/mmm", "property": "effective masses", "method": {"name": "r²SCAN+rVV10 without spin–orbit coupling or phonons, as the bare bands' conductivity masses, averaged over each edge's carriers at 300 K", "program": "The DFT code and BoltzTraP2 26.3.1", "known_error": "Without spin–orbit coupling, masses in compounds of Tl, Pb, Bi, Po or At can be far off, and in our tests on two lead chalcogenides were about four times the measured ones or more."}, "notes": ["A carrier's mass is the harmonic mean over directions.", "The distance to the next band is the least at one k-point, among the states within 0.1 eV of the edge.", "Spin–orbit coupling on its heavy atoms can change the masses markedly.", "Values are capped at 50 mₑ. A heavier mass is only rough, and the interpolation's noise can make it far too light.", "Coordinates of k are in the reciprocal axes of the conventional cell.", "The remaining notes are on the crystal's structure and ground state.", "Without spin–orbit coupling, the gap in r²SCAN+rVV10 of a halide of Tl or Pb is typically about 10% too narrow.", "With spin–orbit coupling a gap in r²SCAN+rVV10 is usually too narrow, so it needn't be nearer the real one than the gap without."], "structure": {"cell": {"a": 4.716, "c": 16.281}, "sites": [["K", "4e", 0, 0, 0.3646], ["Pb", "2a", 0, 0, 0], ["Cl", "4e", 0, 0, 0.1758], ["F", "4c", 0, 0.5, 0]], "relaxed_in": "r²SCAN+rVV10", "starting_structure": "a calculated one from the Alexandria database"}, "values": {"electron_mass_mₑ": 0.79, "electron_masses_by_direction_mₑ": {"in the ab plane": 0.62, "along c": 1.8}, "electron_density_of_states_mass_mₑ": 1.3, "effective_density_of_conduction_states_at_300_K_per_cm3": 3.6e+19, "conduction_bottom_at": "zone-boundary point k = (0.5, 0.5, 0)", "distance_to_the_next_conduction_band_eV": 0.0, "hole_mass_mₑ": 0.61, "hole_masses_by_direction_mₑ": {"in the ab plane": 0.41, "along c": "over 50"}, "hole_density_of_states_mass_mₑ": 1.6, "effective_density_of_valence_states_at_300_K_per_cm3": 5.3e+19, "valence_top_at": "zone-boundary point k = (0.5, 0.5, 0.5)", "distance_to_the_next_valence_band_eV": 1.99}, "ground_state": {"method": "r²SCAN+rVV10", "program": "dft", "energy_above_hull_meV_per_atom": 91, "magnetic_order": "none"}, "notes_on_the_results": {"notes": ["The valence band comes within 0.02 eV of its top at the zone-boundary point k = (0.5, 0.5, 0) too.", "Holes, whose edge lies at the zone-boundary point k = (0.5, 0.5, 0.5): 0.41 mₑ in the ab plane and 30000 along c, with a harmonic mean of 0.61. Their band comes within 0.02 eV of that edge at the zone-boundary point k = (0.5, 0.5, 0), where the gap counts as direct. Their density-of-states mass, with all bands and valleys, is 1.64 mₑ. At the edge's own wavevector, the next band lies 2.14 eV lower. Among the states within 0.1 eV of the edge, that vertical distance falls to about 1.99 eV."]}, "run_times": {"this_property": ["r²SCAN+rVV10 single point with band energies, 2 runs (7 atoms, 75 k-points): 9 s (bands at 1 k-point) and 16 s (bands at 38 k-points) on 4 vCPUs (Intel Xeon).", "r²SCAN+rVV10 single point with band energies, 5 runs (7 atoms, 75 k-points): from 5 s (bands at 137 k-points) to 16 s (bands at 253 k-points) on 16 vCPUs (Intel Xeon), summing to 51 s.", "BoltzTraP2, band interpolation and Boltzmann transport (7 atoms, 3 bands, 653 irreducible k-points): 15 s on 4 vCPUs (AMD EPYC).", "Together these used 16 vCPU-minutes."]}}